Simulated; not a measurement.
{"formula": "Sr2MgCu4Si3", "space_group": "P-4m2", "property": "Bader charges", "method": {"name": "r²SCAN, with Bader's analysis of the density", "program": "our DFT code", "known_error": "In our tests on over 100 crystals, our DFT code's and VASP's mean charges of an element differed by 0.01 e in the median, and by about 0.3 e at most, in perchlorates, where our DFT code's match a calculation with all the electrons."}, "notes": ["Sites are numbered by element in the order of the structure's list, and are given only where an element's atoms differ by 0.05 e or more.", "A Bader charge is not an oxidation state: in a salt it's usually smaller, and in an alloy it also counts how the atoms share the space.", "Our own script averages the atoms' charges, and gives any maximum of the density on a bond between two like atoms of a non-metal or metalloid to those atoms.", "Electrons between the atoms, as in an electride, count as an atom's unless the density has a maximum there."], "structure": {"cell": {"a": 4.224, "c": 10.108}, "sites": [["Sr", "2g", 0, 0.5, 0.262], ["Mg", "1a", 0, 0, 0], ["Cu", "1c", 0.5, 0.5, 0.5], ["Cu", "1d", 0, 0, 0.5], ["Cu", "2g", 0, 0.5, 0.8601], ["Si", "1b", 0.5, 0.5, 0], ["Si", "2g", 0, 0.5, 0.6214]], "relaxed_in": "r²SCAN", "starting_structure": "a calculated one from the Alexandria database"}, "values": {"mean_charges_e": {"Sr": 1.34, "Mg": 1.48, "Cu": -0.59, "Si": -0.61}, "charges_of_unlike_sites_e": {"Cu1": -0.28, "Cu2": -0.27, "Cu3": -0.89, "Si1": -0.93, "Si2": -0.45}, "mean_basin_volumes_Å3": {"Sr": 17.7, "Mg": 6.9, "Cu": 18.3, "Si": 21.7}}, "ground_state": {"method": "r²SCAN", "program": "our DFT code", "energy_above_hull_meV_per_atom": 75, "magnetic_order": "none"}, "run_times": {"this_property": ["Our DFT code, r²SCAN single point with Bader charges (10 atoms, 486 k-points): 49 s on 4 vCPUs (Intel Xeon)."]}}